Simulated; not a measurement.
{"formula": "RbTl2VBr8", "space_group": "P2/m", "property": "magnetic ground state among collinear orders", "method": {"name": "r²SCAN+rVV10", "program": "dft", "known_error": "On insulators without a U in our tests, it told rightly whether a magnet has a net moment or is an antiferromagnet in 124 of 135, missed measured ordered moments by 0.4 μB on average, and gave an order to 9 of 22 that really have none. Its competing phases and elements may have used any of our builds. Put on one zero, their energies agreed within 0.13 meV per atom in nine of ten, but about one magnetic run in fifty ended in another state."}, "notes": ["The moments are spins alone, and a site's is that within a sphere whose radius is about 0.4 of its atom's shortest bond.", "A label such as Br2 counts that element's sites, in the structure's order.", "The values with spin–orbit coupling rest on a further run, with no atom moved and the spins started along c. All the others leave it out.", "Without a U, the gap in r²SCAN+rVV10 of a compound with moments on an open d shell can be several times too narrow."], "caution": "Some of these results are doubtful; see the notes after them.", "values": {"magnetic_order": "antiferromagnetic", "kind_of_order_is_decided_in_this_method": false, "net_moment_μB_per_formula_unit": 0.0, "site_moments_μB": {"Tl": [0.16, -0.16], "V": [1.49, -1.49], "Br2": [0.1, -0.1], "Br3": [0.08, -0.08]}, "with_spin_orbit": {"sizes_of_spin_moments_μB": {"Tl": 0.16, "V": 1.49}}, "without_it_on_the_same_k_points": {"sizes_of_spin_moments_μB": {"Tl": 0.16, "V": 1.49}}, "list_of_orders": [{"order": "the ground state's order (spins opposed in none of the V–V pairs at 6.33 Å, none at 7.12 Å and all at 9.22 Å)", "energy_meV_per_magnetic_atom": -46}, {"order": "spins opposed in all of the V–V pairs at 6.33 Å, none at 7.12 Å and all at 9.22 Å", "energy_meV_per_magnetic_atom": -45}, {"order": "spins opposed in all of the V–V pairs at 6.33 Å, none at 7.12 Å and none at 9.22 Å", "energy_meV_per_magnetic_atom": -7.7}, {"order": "spins opposed in none of the V–V pairs at 6.33 Å, all at 7.12 Å and all at 9.22 Å", "energy_meV_per_magnetic_atom": -6.9}, {"order": "parallel spins on V", "energy_meV_per_magnetic_atom": 0}]}, "structure": {"cell": {"a": 6.319, "b": 9.258, "c": 7.14, "beta": 112.88}, "sites": [["Rb", "1a", 0, 0, 0], ["Tl", "2k", 0, 0.2504, 0.5], ["V", "1b", 0, 0.5, 0], ["Br", "2m", 0.3045, 0, 0.6919], ["Br", "2n", 0.2377, 0.5, 0.7884], ["Br", "4o", 0.2561, 0.3107, 0.2252]], "relaxed_in": "r²SCAN+rVV10", "starting_structure": "a calculated one from the Alexandria database"}, "ground_state": {"method": "r²SCAN+rVV10", "program": "dft", "energy_above_hull_meV_per_atom": 79}, "notes_on_the_results": {"notes": ["Its opposed spins lie so far apart that its lead over parallel ones probably comes from another filling of the orbitals, and not from their coupling, so the kind of order isn't decided.", "By their coarse meshes of k-points, the list's energies can be several meV off.", "The crystal's strongest bonds, judged by their lengths, formed layers before its relaxation, and now form a three-dimensional network.", "Spins are parallel out to 7.47 Å, and opposed in all of the V–V pairs at 9.26 Å and in all at 11.21 Å. The spins form alternating (010) layers, 9.3 Å apart.", "This is the lowest state found from 13 collinear starts. The list's distances and energies, per V, are from rougher runs with fewer k-points, on the structure relaxed from parallel spins. With the two compared states relaxed and with the full k-points, this state lies 24 meV per V below the state whose large V spins are parallel. The list leaves out further states, from −2.8 up."]}}